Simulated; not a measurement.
{"formula": "Sr2ScSbO6", "space_group": "C2/m", "property": "electronic permittivity and Born charges", "method": {"name": "HSE06 perturbation theory, with the ions held, on the structure from r²SCAN", "program": "dft", "known_error": "In our tests of HSE06 on 19 crystals without moments, the electronic permittivity was typically 2% from the measured one, and at worst 35% too low."}, "notes": ["The indices and the reflectance, at normal incidence, hold well below the gap and above the vibrations, and the polarisability is by Clausius and Mossotti's relation. A single permittivity is a mean over directions, and the single index and the reflectance follow from the mean electronic permittivity. The principal indices are listed lowest first, and the birefringence is their spread.", "Tensors have x along a and y in the plane of a and b, and a Born tensor is that of the atom at its site's listed position, with a row for each direction of the field. An element's sites are numbered in the structure's order.", "The structure's stability wasn't tested in HSE06.", "The values leave out spin–orbit coupling.", "The remaining notes are on the crystal's structure and ground state.", "The gap in r²SCAN is typically 20 to 30% too narrow, by our tests."], "values": {"electronic_permittivity": 3.72, "refractive_index": 1.93, "principal_refractive_indices": [1.923, 1.924, 1.935], "birefringence": 0.012, "reflectance_below_the_gap": 0.1, "electronic_polarisability_Å3_per_formula_unit": 14.8, "electronic_permittivity_tensor": [[3.71, 0, -0.02], [0, 3.7, 0], [-0.02, 0, 3.73]], "born_charges_e": [{"site": "Sr", "mean": 2.52, "tensor": [[2.5, 0, -0.05], [0, 2.51, 0], [-0.07, 0, 2.55]]}, {"site": "Sc", "mean": 4.21, "tensor": [[4.18, 0, -0.27], [0, 4.15, 0], [0.24, 0, 4.29]]}, {"site": "Sb", "mean": 4.96, "tensor": [[5.01, 0, 0.18], [0, 4.95, 0], [-0.2, 0, 4.94]]}, {"site": "O1", "mean": -2.36, "tensor": [[-2.89, 0, -0.67], [0, -1.79, 0], [-0.7, 0, -2.41]]}, {"site": "O2", "mean": -2.37, "tensor": [[-2.1, 0.45, 0.38], [0.44, -2.63, -0.66], [0.37, -0.62, -2.38]]}]}, "structure": {"cell": {"a": 9.837, "b": 5.686, "c": 5.719, "beta": 125.42}, "sites": [["Sr", "4i", 0.2495, 0, 0.7449], ["Sc", "2a", 0, 0, 0], ["Sb", "2d", 0, 0.5, 0.5], ["O", "4i", 0.2569, 0, 0.1962], ["O", "8j", 0.0323, 0.2556, 0.2897]], "relaxed_in": "r²SCAN", "starting_structure": "a calculated one from the Open Quantum Materials Database"}, "ground_state": {"method": "r²SCAN", "program": "dft", "energy_above_hull_meV_per_atom": 0, "magnetic_order": "none"}, "run_times": {"this_property": ["HSE06 single point (10 atoms, 24 k-points): 7 s on 16 vCPUs (Intel Xeon).", "HSE06 DFPT permittivity and Born charges with their ground state (10 atoms, 24 k-points, further k-points of its own for the field's response): 44 s on 16 vCPUs (Intel Xeon).", "Together these used 14 vCPU-minutes."]}}